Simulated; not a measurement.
{"formula": "Ra2OsO5(OH)", "space_group": "Cm", "property": "band gap", "method": {"name": "HSE06, without phonons or spin–orbit coupling", "program": "dft", "known_error": "In our one test on a magnet of a 4d or 5d metal HSE06's gap was about 2 eV wider than the measured one, and in 44 magnetic insulators of 3d metals it missed by 0.7 eV on average."}, "notes": ["Whether the gap is direct is judged in the zone of the magnetic cell, which is twice as large as the crystal's primitive cell and folds its bands.", "Spin–orbit coupling, which is left out, may change this gap.", "An atomic sphere holds only a third to three quarters of a 4d or 5d ion's spin.", "The remaining notes are on the crystal's structure and ground state.", "Nearly all the compounds of Ra from which the hull is built are copies of like elements' compounds, so a missing competing phase is likelier than usual.", "The magnetic orders were compared without spin–orbit coupling, which is strong on Os, and can change which is lowest.", "r²SCAN can choose the wrong magnetic order, or give one to a crystal that really has none."], "caution": "Some of these results are doubtful; see the notes after them.", "values": {"band_gap_eV": 1.45, "gap_type": "direct", "least_direct_gap_eV": 1.45, "band_gap_with_spin_orbit_eV": null, "sizes_of_the_largest_moments_within_atomic_spheres_μB": {"Os": 0.38, "O": 0.11}}, "structure": {"cell": {"a": 8.192, "b": 9.224, "c": 5.617, "beta": 133.07}, "sites": [["Ra", "4b", 0, 0.2374, 0], ["Os", "2a", 0.5005, 0, 0.5011], ["O", "2a", 0.1921, 0, 0.4102], ["O", "2a", 0.2818, 0, 0.0585], ["O", "2a", 0.6238, 0, 0.9148], ["O", "2a", 0.7449, 0, 0.5556], ["O", "4b", 0.4959, 0.2068, 0.4991], ["H", "2a", 0.1996, 0, 0.5897]], "relaxed_in": "r²SCAN", "starting_structure": "a guess, made by putting other elements into another crystal's structure, with its cell estimated from like compounds, by learned potentials and a fit to DFT's volumes"}, "ground_state": {"method": "r²SCAN", "program": "dft", "energy_above_hull_meV_per_atom": 0, "band_gap_eV": 0.3, "band_gap_with_spin_orbit_eV": 0.32, "magnetic_order": "antiferromagnetic"}, "notes_on_the_results": {"notes": ["HSE06 can hold up moments and open a false gap in a compound of a 4d or 5d metal that is really a metal, as many ruthenates and molybdates are.", "HSE06 with spin–orbit coupling isn't set up here for magnets. The change that the coupling makes in r²SCAN would leave a gap of 1.47 eV, but what it does to this partly filled shell there needn't hold in HSE06."]}, "run_times": {"this_property": ["HSE06 single point with band energies, 2 runs (20 atoms, 30 k-points, bands at 5 k-points, spin-polarised): 42 s each on 32 vCPUs (AMD EPYC)."]}}